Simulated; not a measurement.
{"formula": "Ru2Si3", "space_group": "Pbcn", "property": "point defect", "of": {"defect": "Ge on Si's site", "site": ["Si", "8d", 0.1328, 0.3972, 0.3964]}, "method": {"name": "HSE06 supercell at one k-point, with the atoms relaxed from where r²SCAN left them after a search in PBEsol, and corrected for its size, with r²SCAN's changes of energy in a larger supercell of 160 atoms", "program": "VASP 6.6.1, with our DFT code for the band gap and the permittivities, and pydefect 0.10.1 for the correction", "known_error": "This sort of defect wasn't checked systematically, but donors' levels deeper than 0.1 eV were 0.3 eV from measured ones on average, and anion vacancies' 0.5 eV; those tests had no larger supercell and no relaxation in the hybrid."}, "notes": ["An electron that might trap itself beside it wasn't sought. Only the nearest neighbours are listed, so longer bonds may be left out. An element's sites are numbered in the order in which the structure lists them.", "The remaining notes are on the crystal's structure and ground state.", "In an intermetallic compound, boride, carbide or silicide of a transition metal, the gap in r²SCAN can be too wide as well as too narrow."], "caution": "The crystal's structure or ground state is in some doubt; see the notes after the results.", "structure": {"cell": {"a": 11.084, "b": 8.946, "c": 5.536}, "sites": [["Ru", "4c", 0, 0.0399, 0.25], ["Ru", "4c", 0, 0.5761, 0.25], ["Ru", "8d", 0.2456, 0.1877, 0.2372], ["Si", "8d", 0.0739, 0.2062, 0.9428], ["Si", "8d", 0.1328, 0.3972, 0.3964], ["Si", "8d", 0.1792, 0.0631, 0.5869]], "relaxed_in": "r²SCAN", "starting_structure": "a calculated one from the Materials Project"}, "values": {"host_band_gap_eV": 1.09, "stable_charges": [0], "transition_levels": []}, "ground_state": {"method": "r²SCAN", "program": "our DFT code", "energy_above_hull_meV_per_atom": 0, "magnetic_order": "none"}, "notes_on_the_results": {"notes": ["Charges from +2 to −2 were calculated, in a supercell of 80 atoms whose images lie 10.5 Å apart. There, at one mean-value k-point, away from Γ, VASP relaxed 82 defect structures with PBEsol, and then, with r²SCAN, the best at each charge that the defect held. A relaxation stops, often at its first step in the second functional, once it is predicted to gain under 4 meV more in the first or 8 meV in the second, and that gain is counted. One that runs out of steps may have up to 50 meV left. The size correction (after Kumagai and Oba) uses a static permittivity of 45 to 81 by axis. Each of three sites of Si had its own search through the charges. The numbers here are for the site Si2, on which the defect costs least in r²SCAN, to within 0.1 eV, in mid-gap.", "VASP then relaxed the perfect cell and one of the defect's structures in HSE06, on the same lattice. The perfect cell's atoms moved by up to 0.02 Å, which gained 0.05 eV, and the defect's structures were given the same moves beforehand. The valence-band top is the perfect cell's highest level, moved by r²SCAN's step from its k-point to the true top, and the gap of 1.1 eV is HSE06's by our DFT code.", "With r²SCAN, VASP also relaxed the states that are stable or nearly so in a larger supercell, of 160 atoms whose images lie 14.2 Å apart, and corrected them likewise. That changed their energies by 0.00 eV at 0. HSE06 wasn't run in that cell, and its energies at those charges are given the same changes.", "The defect is neutral at every Fermi level, with no level found in the gap. No positive state was found to be stable in the gap. No negative state was found to be stable in the gap.", "Counting from the valence-band top, the study from r²SCAN's energies, in the same gap, has no level in the gap.", "At a charge of 0, it has 4 Ru at 2.36 to 2.50 Å and 2 Si at 2.76 to 2.85 Å, where Si had 4 Ru at 2.32 to 2.45 Å and 2 Si at 2.74 to 2.79 Å.", "The defect's own relaxation in HSE06 gained 0.00 eV at 0.", "The levels on the other sites are only for information, and are from r²SCAN's energies in the first supercell, counted from HSE06's valence-band top. On Si1 it costs 0.16 eV more in mid-gap, and has no level in the gap. On Si3 it costs 0.22 eV more in mid-gap, and has no level in the gap.", "The remaining notes are on the crystal's structure and ground state.", "Learned potentials relaxed some other structures of this formula and put them higher, and DFT didn't calculate them, so one may still be lower."]}, "run_times": {"this_property": ["Our DFT code, r²SCAN single point (40 atoms, 16 k-points): 28 s on 4 vCPUs (AMD EPYC).", "Our DFT code, HSE06 single point with band energies (40 atoms, 45 k-points, bands at 4 k-points): 5.8 min on 32 vCPUs (AMD EPYC).", "Our DFT code, r²SCAN single point with band energies (40 atoms, 32 k-points, bands at 4 k-points): 14 s on 16 vCPUs (AMD EPYC).", "Our DFT code, r²SCAN DFPT Γ-point phonons, permittivity and Born charges with their ground state (40 atoms, 90 k-points, further k-points of its own for the field's response): 9.1 min on 16 vCPUs (AMD EPYC).", "pydefect, finite-size charge corrections, 81 runs: 1 to 3 s each on 4 vCPUs, summing to 2.9 min.", "Its runs, timed or not, include those on the perfect crystal, and the semilocal search for the defect's structures."]}}